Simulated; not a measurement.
{"formula": "SnSiF6", "space_group": "Fm-3m", "property": "Bader charges", "method": {"name": "r²SCAN, with Bader's analysis of the density", "program": "our DFT code", "known_error": "In our tests on over 100 crystals, our DFT code's and VASP's mean charges of an element differed by 0.01 e in the median, and by about 0.3 e at most, in perchlorates, where our DFT code's match a calculation with all the electrons."}, "notes": ["A Bader charge is not an oxidation state: in a salt it's usually smaller, and in an alloy it also counts how the atoms share the space.", "Our own script averages the atoms' charges, and gives any maximum of the density on a bond between two like atoms of a non-metal or metalloid to those atoms.", "The values leave out spin–orbit coupling.", "The remaining notes are on the crystal's structure and ground state.", "The gap of a halide in r²SCAN is typically 25 to 35% too narrow, by our tests."], "caution": "The crystal's structure or ground state is in some doubt; see the notes after the results.", "values": {"mean_charges_e": {"Sn": 1.78, "Si": 3.42, "F": -0.87}, "mean_basin_volumes_Å3": {"Sn": 20.7, "Si": 2.3, "F": 15.8}}, "structure": {"cell": {"a": 8.188}, "sites": [["Sn", "4a", 0, 0, 0], ["Si", "4b", 0.5, 0.5, 0.5], ["F", "24e", 0.293, 0, 0]], "relaxed_in": "r²SCAN", "starting_structure": "a calculated one from the Alexandria database"}, "ground_state": {"method": "r²SCAN", "program": "our DFT code", "energy_above_hull_meV_per_atom": 58, "magnetic_order": "none"}, "notes_on_the_results": {"notes": ["The basins leave out 14% of the cell, where the density is under 0.001 electrons per bohr³.", "The remaining notes are on the crystal's structure and ground state.", "The crystal lies 58 meV per atom above another structure of this formula, one built by analogy with a form of SnGeF₆, in space group C2/c."]}, "run_times": {"this_property": ["Our DFT code, r²SCAN single point with Bader charges (8 atoms, 7×7×7 k-mesh): 6 s on 4 vCPUs (AMD EPYC)."]}}